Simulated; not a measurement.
{"formula": "Tl3BiPu2Se6", "space_group": "C2/m", "property": "refractive index and optical absorption", "method": {"name": "r²SCAN+rVV10 by independent particles, moved to HSE06's gap, without excitons, local fields, phonons or spin–orbit coupling", "program": "dft", "known_error": "In our test on PbTe, whose gap spin–orbit coupling nearly closes, this method falsely made it a solar cell of 28% efficiency."}, "notes": ["Spin–orbit coupling, which is left out, splits a partly filled f shell, and may change the gap and this spectrum markedly.", "The onsets share the error of HSE06's gap. We have no test on such magnets, and in our tests on four magnetic dioxides of actinides HSE06 missed the measured gap by 0.3 eV on average.", "The remaining notes are on the crystal's structure and ground state.", "A partly filled 5f shell has several states in r²SCAN, and a calculation can end in one that is up to 0.1 eV per atom above the lowest, with another gap and another ranking of the magnetic orders.", "r²SCAN puts the filled 5f levels of plutonium too high and the empty ones too low, so the real gap may be much wider than r²SCAN's.", "The ground state's band edges weren't searched for again with spin–orbit coupling, so its gap with that may be too wide. The ground state's two gaps alone don't show whether spin–orbit coupling has inverted the bands.", "With spin–orbit coupling a gap in r²SCAN+rVV10 is usually too narrow, unless the bands are inverted, so it needn't be nearer the real one than the gap without.", "r²SCAN+rVV10 can choose the wrong magnetic order, or give one to a crystal that really has none."], "caution": "Some of these results are doubtful; see the notes after them.", "structure": {"cell": {"a": 7.334, "b": 12.886, "c": 7.974, "beta": 108.27}, "sites": [["Tl", "2a", 0, 0, 0], ["Tl", "4g", 0, 0.3321, 0], ["Bi", "2d", 0, 0.5, 0.5], ["Pu", "4h", 0, 0.1663, 0.5], ["Se", "4i", 0.2341, 0, 0.7129], ["Se", "8j", 0.2382, 0.3328, 0.7108]], "relaxed_in": "r²SCAN+rVV10", "starting_structure": "a calculated one from the Alexandria database"}, "values": {"refractive_index_at_long_wavelengths": 3.03, "electronic_permittivity": 9.16, "refractive_index_at_589_nm": 3.51, "refractive_index_at_589_nm_by_polarisation": {"at 31° from c": 3.42, "along b": 3.51, "at 13° from a": 3.6}, "birefringence_at_long_wavelengths": 0.044, "birefringence_at_589_nm": 0.176, "abbe_number": null, "onset_of_direct_absorption_at_1_per_μm_eV": 1.56, "onset_above_band_gap_eV": 0.11, "onset_of_direct_absorption_at_10_per_μm_eV": 2.56, "direct_absorption_at_589_nm_per_μm": 3.1, "efficiency_of_an_ideal_solar_cell_0.5_μm_thick_by_direct_absorption_percent": 27.4}, "ground_state": {"method": "r²SCAN+rVV10", "program": "dft", "energy_above_hull_meV_per_atom": 2, "magnetic_order": "antiferromagnetic"}, "notes_on_the_results": {"notes": ["Spin–orbit coupling takes much of r²SCAN+rVV10's gap, so this spectrum, which lacks it, may be far from the real one.", "Every transition is moved up by 0.68 eV, which makes the least direct gap 1.45 eV, as in HSE06. That is also its band gap.", "The transition across r²SCAN+rVV10's least direct gap is forbidden or nearly so: its Kane energy 2|p|²/m is under 0.01 eV. The first transition at that point whose mean Kane energy is 1 eV or more lies 1.18 eV higher.", "Some polarisation reaches 1 per μm at 1.49 eV, and at 1.61 eV all of them do, a spread of 0.12 eV. The first polarisation lies at 33° from a and the last nearly perpendicular to the ab plane, 65° apart.", "Up to 8 eV, the mean ε₂, smoothed by 0.1 eV, has a peak of 15 at 4.3 eV.", "Light of 589 nm lies above the direct gap, so the index there is the real part of a complex one, which we haven't tested and which can change fast with the wavelength. The mean index rises by 0.3935 from 656 to 486 nm, for an Abbe number of 6.4, which doesn't count, since the crystal absorbs at or near those wavelengths.", "Sunlight (AM1.5G) offers 30.9 mA/cm² above the band gap of 1.45 eV, of which a film 500 nm thick on a mirror, with no reflection at its front, absorbs 25.9. With only the radiative loss of a perfect absorber with that gap, a film's efficiency would be 27.4%.", "In a magnet one shift for all transitions is crude, and those within an ion's own shell, which colour many such crystals, are missing. With Tl, Bi and Pu, spin–orbit coupling could lower the edge by anything from almost nothing to about 1.2 eV, and no value from this spectrum is corrected for that. If p, d or f levels of Tl, Bi and Pu form a band edge, spin–orbit coupling mixes them, which can brighten a weak or forbidden transition, though not one that parity forbids, and can shrink the spread between polarisations. r²SCAN+rVV10 misplaces the f levels of Pu, so the transitions from or to them are unreliable.", "The remaining notes are on the crystal's structure and ground state.", "The ground state's moments on plutonium are the spins alone, without the orbital moments that spin–orbit coupling brings. The real moments on plutonium, and their order, may be quite different, or they may vanish."]}, "run_times": {"this_property": ["HSE06 single point with band energies, 2 runs (24 atoms, 12 k-points, bands at 3 k-points, spin-polarised): 26 to 47 min each on 32 vCPUs (Intel Xeon).", "PBEsol+U single point, 2 runs (24 atoms, 4 k-points, spin-polarised): 59 s to 2.0 min each on 4 vCPUs (Intel Xeon).", "PBEsol+U search for the lowest filling of the orbitals (24 atoms, 4 k-points, spin-polarised, light settings): 9.9 min on 4 vCPUs (Intel Xeon).", "r²SCAN+rVV10 single point with independent-particle optics, 2 runs (24 atoms, 75 k-points, spin-polarised): 4.8 min (1 k-point for the optics, 86 empty bands) and 81 min (173 empty bands, k·p interpolation between the k-points) on 16 vCPUs (Intel Xeon).", "Together these used 63 vCPU-hours."]}}